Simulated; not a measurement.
{"formula": "NaFeCl4", "space_group": "P2_12_12_1", "property": "Bader charges", "method": {"name": "r²SCAN+U+rVV10 (U = 2.5 eV on Fe), with Bader's analysis of the density", "program": "our DFT code", "known_error": "In our tests on over 100 crystals, our DFT code's and VASP's mean charges of an element differed by 0.01 e in the median, and by about 0.3 e at most, in perchlorates, where our DFT code's match a calculation with all the electrons."}, "notes": ["A Bader charge is not an oxidation state: in a salt it's usually smaller, and in an alloy it also counts how the atoms share the space.", "Our own script averages the atoms' charges, and gives any maximum of the density on a bond between two like atoms of a non-metal or metalloid to those atoms.", "The remaining notes are on the crystal's structure and ground state.", "In our tests on five chlorides and bromides, the gap in r²SCAN with a U was up to 1.5 eV too narrow.", "r²SCAN+U+rVV10 can choose the wrong magnetic order, or give one to a crystal that really has none."], "caution": "The crystal's structure or ground state is in some doubt; see the notes after the results.", "structure": {"cell": {"a": 6.182, "b": 9.68, "c": 10.032}, "sites": [["Na", "4a", 0.0566, 0.0398, 0.1346], ["Fe", "4a", 0.0304, 0.7389, 0.7878], ["Cl", "4a", 0.14, 0.5586, 0.9034], ["Cl", "4a", 0.1695, 0.7327, 0.5849], ["Cl", "4a", 0.1732, 0.9277, 0.8786], ["Cl", "4a", 0.1715, 0.7572, 0.2137]], "relaxed_in": "r²SCAN+U+rVV10 (U = 2.5 eV on Fe)", "starting_structure": "a measured one from the Crystallography Open Database"}, "values": {"mean_charges_e": {"Na": 0.9, "Fe": 1.62, "Cl": -0.63}, "mean_basin_volumes_Å3": {"Na": 9.9, "Fe": 10.8, "Cl": 32.0}}, "ground_state": {"method": "r²SCAN+U+rVV10", "program": "our DFT code", "energy_above_hull_meV_per_atom": 12, "magnetic_order": "antiferromagnetic"}, "notes_on_the_results": {"notes": ["The remaining notes are on the crystal's structure and ground state.", "Its volume ends 5% smaller than in the measured structure from which it began, which is beyond the usual error."]}, "run_times": {"this_property": ["Our DFT code, r²SCAN+U+rVV10 single point with Bader charges (24 atoms, 72 k-points, spin-polarised): 92 s on 16 vCPUs (AMD EPYC)."]}}